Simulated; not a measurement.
{"property": "binding energies and charge levels of a defect pair", "host": "silicon", "formula": "Si", "space_group": "Fd-3m", "defect": "Ge on a site of Si next to an interstitial H", "symbol": "Ge_Si–H_i", "method": "The defects' values and the gaps are calculated by DFT, and not measured. The main ones are the hybrid HSE06's, with r²SCAN's beside them where those were obtained. The program is the DFT code, a plane-wave PAW code, at 420 eV, with one mean-value k-point in each supercell. In every functional the cell is held at r²SCAN's lattice, and the host's sites and the distances between them are r²SCAN's. At each charge r²SCAN relaxed many starts in the small cell (sites, bonds made or broken, spins and random moves), and the best of those in the main cell. HSE06 then relaxed the best few at the charges that might be stable, with further starts where a carrier might settle on one atom. In the main cell the lowest states' energies add r²SCAN's change from that k-point to a 2×2×2 mesh. Charged cells have Kumagai and Oba's correction (Phys. Rev. B 89, 195205), by our own code, with the static permittivity. Band edges are the perfect crystal's in the same functional, a hybrid's from a coarse mesh plus r²SCAN's change to a fine one, and they aren't shifted to the measured gap. As a check of the size, r²SCAN's lowest structures were relaxed again in the large cell. There is no spin–orbit coupling, dispersion term or vibrational energy. Each run's spin is collinear and fixed. Open shells with no net spin were tried only on dangling bonds in a covalent crystal, or where some moments had turned over by themselves. Holes on separate anions were mostly tried only with parallel spins, so their net spin is undecided.", "known_error": "Against 60 measured levels of pairs, most of them in Si and none a deep one in an oxide, this method's HSE06 missed by 0.09 eV on average and by at most 0.42, so close levels or spins may be in the wrong order, and 14 of the 60 came out metastable or at or beyond a band's edge. Against 18 measured binding energies HSE06 missed by 0.21 eV on average and by at most 0.74, nearly always binding too strongly. Other functionals' values weren't checked against measurements. Levels in wide-gap oxides and nitrides are probably less sure, since they move with the share of exact exchange. The large cell moved about 95% of r²SCAN's levels and bindings by 0.09 eV or less, though it tends to move a layered host's further. Searching 61 defects again, with three times the random moves, found a lower state in HSE06 for 5 of them, by 0.2 to 0.5 eV, and at 7 of 183 stable charges.", "definitions": "The two parts are nearest neighbours of their kinds of site, and an interstitial lies beside its partner or on an atom beside it. A binding energy is the separate parts' energy less the pair's, so it's positive where they attract. At a fixed charge the parts share it in the cheapest way that their counted states allow, which may leave a hole (h⁺) or an electron (e⁻) to the crystal. At a given Fermi level each has its own stable charge, and electrons come and go at that level. A neutral defect is the lowest of its neutral state and its charged ones with their carriers given to the crystal, at the band's edge or self-trapped. Each charge has the lowest sites, shape and spin that were found for it, so a level may join states on unlike sites. Levels are thermodynamic. Stable charges, structures and unlabelled values are HSE06's. A level at or just beyond an edge is of a localised state, and may lie inside the real gap, above all where HSE06's is too narrow. Another functional's values are for the same charges, from its own valence band, and may lie outside its own gap. They're left out where no such state was obtained in it, or its lowest isn't counted. A state isn't counted if a carrier has over 30% of its weight spread on the far half of the atoms, so shallow, hydrogen-like levels are missing, and such a donor or acceptor shows as charged across the gap. Nor is one in which the host breaks down at an extreme charge, by joining its anions with more holes than the parts bring or by further atoms leaving their sites, though most that have a milder charge's shape do count, as do most pairs with v_O at +2. Such states weren't searched in full. A state's energy is its cell's less the perfect cell's, with its electrons exchanged at the valence band's top and no reservoir for its atoms. Its nearest atoms are in Å from its middle. An atom's moment is the spin in its share of the cell, which can be a neighbour's dangling bond's. A small v is a vacancy.", "notes_with_values_in_HSE06_unless_they_name_another_method": [], "band_gap_eV": {"HSE06": 1.14, "r2SCAN": 0.77}, "binding_energies": {"at_fixed_charge": [{"reaction": "Ge_Si(0) + H_i(+1) → Ge_Si–H_i(+1)", "binding_eV": {"HSE06": 0.0, "r2SCAN": 0.0, "r2SCAN_in_the_large_cell": 0.0}}, {"reaction": "Ge_Si(0) + H_i(-1) → Ge_Si–H_i(-1)", "binding_eV": {"HSE06": 0.13, "r2SCAN": 0.13, "r2SCAN_in_the_large_cell": 0.14}}], "by_fermi_level_in_HSE06": [{"fermi_level": "the valence band's top", "reaction": "Ge_Si(0) + H_i(+1) → Ge_Si–H_i(+1)", "binding_eV": {"HSE06": 0.0}}, {"fermi_level": "mid-gap", "reaction": "Ge_Si(0) + H_i(+1) → Ge_Si–H_i(+1)", "binding_eV": {"HSE06": 0.0}}, {"fermi_level": "the conduction band's bottom", "reaction": "Ge_Si(0) + H_i(-1) → Ge_Si–H_i(-1)", "binding_eV": {"HSE06": 0.13}}], "between_neutral_defects_in_HSE06": {"binding_eV": {"HSE06": -0.02}, "with_their_carriers_in_the_crystal": []}}, "stable_charges_in_HSE06": [1, -1], "charge_transition_levels": [{"transition": "(+1/-1)", "above_valence_band_eV": {"HSE06": 0.73, "r2SCAN": 0.49, "r2SCAN_in_the_large_cell": 0.49}, "below_conduction_band_in_HSE06_eV": 0.42}], "levels_of_metastable_charges_between": [{"transition": "(+1/0)", "above_valence_band_eV": {"HSE06": 0.96, "r2SCAN": 0.64}, "below_conduction_band_in_HSE06_eV": 0.18}, {"transition": "(0/-1)", "above_valence_band_eV": {"HSE06": 0.49, "r2SCAN": 0.34}, "below_conduction_band_in_HSE06_eV": 0.65}], "parts_alone": {"Ge_Si": {"stable_charges_in_HSE06": [0], "charge_transition_levels": []}, "H_i": {"stable_charges_in_HSE06": [1, -1], "charge_transition_levels": [{"transition": "(+1/-1)", "above_valence_band_eV": {"HSE06": 0.8, "r2SCAN": 0.56, "r2SCAN_in_the_large_cell": 0.56}, "below_conduction_band_in_HSE06_eV": 0.35}], "levels_of_metastable_charges_between": [{"transition": "(+1/0)", "above_valence_band_eV": {"HSE06": 0.95, "r2SCAN": 0.62, "r2SCAN_in_the_large_cell": 0.59}, "below_conduction_band_in_HSE06_eV": 0.2}, {"transition": "(0/-1)", "above_valence_band_eV": {"HSE06": 0.64, "r2SCAN": 0.5, "r2SCAN_in_the_large_cell": 0.52}, "below_conduction_band_in_HSE06_eV": 0.5}]}}, "states": [{"method": "HSE06, with r²SCAN's change to the finer mesh in its energy", "charge": 1, "stable_for_fermi_levels_eV": [0.0, 0.73], "net_spin_μB": 0, "structure": "One H lies between the sites, with 1 Si at 1.56 Å and 1 Ge at 1.66 Å. One Ge lies 0.46 Å from a 4-fold site of Si, with 1 H at 1.66 Å and 3 Si at 2.38 Å. Those two atoms are 1.66 Å apart.", "energy_eV": {"HSE06": -3674.56}, "of_which_Kumagai_Oba_correction_eV": 0.127, "nearest_atoms": ["H 0.49 0.49 0.46", "Ge -0.49 -0.49 -0.46", "Si 1.37 1.37 1.39", "Si -1.67 -1.67 1.22", "Si 1.20 -1.67 -1.65", "Si -1.67 1.19 -1.65", "Si 2.57 2.57 -0.22", "Si -0.24 2.56 2.58", "Si 2.57 -0.24 2.58"]}, {"method": "HSE06, with r²SCAN's change to the finer mesh in its energy", "charge": 0, "stable_for_fermi_levels_eV": null, "net_spin_μB": 1, "structure": "One H lies between the sites, with 1 Si at 1.58 Å and 1 Ge at 1.71 Å. One Ge lies 0.50 Å from a 4-fold site of Si, with 1 H at 1.71 Å and 3 Si at 2.36 to 2.37 Å. Those two atoms are 1.71 Å apart. Its largest moments, in μB, are 0.17 on Ge and 0.14 on Si.", "energy_eV": {"HSE06": -3673.596}, "of_which_Kumagai_Oba_correction_eV": 0}, {"method": "HSE06, with r²SCAN's change to the finer mesh in its energy", "charge": -1, "stable_for_fermi_levels_eV": [0.73, 1.14], "net_spin_μB": 0, "structure": "One H lies between the sites, with 1 Si at 1.65 Å. One Ge lies on a 4-fold site of Si, with 4 Si at 2.41 to 2.59 Å. Those two atoms are 4.24 Å apart.", "energy_eV": {"HSE06": -3673.107}, "of_which_Kumagai_Oba_correction_eV": 0.081, "nearest_atoms": ["H -1.22 -1.22 1.22", "Ge 1.22 1.22 -1.22", "Si -0.27 -0.27 0.27", "Si 2.69 2.69 0.01", "Si -0.01 2.69 -2.69", "Si 2.69 -0.01 -2.69", "Si 0.00 -2.74 2.74", "Si -2.74 -2.74 0.00", "Si -2.74 0.00 2.74", "Si 1.41 -1.41 1.41", "Si -1.41 -1.41 -1.41", "Si -1.41 1.41 1.41", "Si -1.37 -4.09 1.37", "Si -1.37 -1.37 4.09", "Si -4.09 -1.37 1.37"], "next_state_found": {"method": "HSE06, with r²SCAN's change to the finer mesh in its energy", "higher_by_eV": {"HSE06": 0.14}, "net_spin_μB": 0, "structure": "One Ge lies on a 4-fold site of Si, with 4 Si at 2.39 to 2.40 Å and 1 H at 2.90 Å. One H lies between the sites, with 1 Si at 1.71 Å. Those two atoms are 2.90 Å apart."}}], "search": {"charges_tried": [-3, -2, -1, 0, 1, 2, 3], "r2SCAN_relaxations_in_the_small_cell": 308, "r2SCAN_relaxations_in_the_main_cell": 20, "HSE06_relaxations": 10}, "host_crystal": {"lattice": "relaxed in r²SCAN", "primitive_cell_Å": ["0.0000 2.7221 -2.7221", "-2.7221 -2.7221 0.0000", "0.0000 2.7221 2.7221"], "atoms_Å": ["Si -2.0415 0.6805 -2.0416", "Si -0.6805 2.0416 2.0416"], "static_permittivity_in_r2SCAN_xx_yy_zz": [11.7, 11.7, 11.7], "supercells": {"small": {"atoms": 64, "nearest_image_Å": 10.9}, "main": {"atoms": 216, "nearest_image_Å": 16.3, "matrix": [[-3, -6, -3], [-3, 0, 3], [-3, 0, -3]], "k_point": [0.23, -0.23, -0.25]}, "large": {"atoms": 512, "nearest_image_Å": 21.8}}}, "run_times": ["search of many r²SCAN relaxations, four at a time, in the small cell, 10 runs (64 to 65 atoms): 564 to 807 s each on 16 vCPUs (AMD EPYC).", "r²SCAN relaxation, in the main cell, 21 runs: 70 to 446 s each on 8 vCPUs (AMD EPYC).", "HSE06 band edges, in the primitive cell (2 atoms): 7 s on 32 vCPUs (AMD EPYC).", "r²SCAN band edges, in the primitive cell, 2 runs (2 atoms): 6 to 14 s each on 32 vCPUs (AMD EPYC).", "HSE06 relaxation, in the main cell, 11 runs: 7 to 16 s each on one H100.", "r²SCAN single point, in the main cell on 2×2×2 k-points, 17 runs: 72 to 288 s each on 16 vCPUs (AMD EPYC).", "r²SCAN single point, in the main cell, 8 runs: 64 to 144 s each on 8 vCPUs (AMD EPYC, Intel Xeon).", "r²SCAN relaxation, in the large cell: 113 s on 32 vCPUs (AMD EPYC).", "r²SCAN relaxation, in the large cell, 2 runs: 8 to 10 s each on one H100."]}